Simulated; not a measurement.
{"formula": "V2Pd2C", "space_group": "R-3m", "property": "electric field gradients and quadrupole couplings", "method": {"name": "r²SCAN", "program": "our DFT code", "known_error": "In our tests on 74 crystals, none a known magnet or with a U, 83 quadrupole couplings lay typically 10% from the measured ones, but small ones can be far off, and in four salts with nearly degenerate d orbitals Fe's Mössbauer splittings were mostly 1.6 to 3 times too large."}, "notes": ["The gradients are for atoms at rest. Vzz is the tensor's principal value of largest size. A coupling is the size of eQVzz/h, for the isotope's tabulated quadrupole moment Q (Stone, IAEA, INDC(NDS)-0833, 2021).", "The gradient at Pd is what is left of large parts that cancel. In our repeats of gradients over 0.3 × 10²¹ V/m² that passed our other checks, our DFT code's and VASP's sizes differed by over a quarter at 3 of 36 sites of Pd and 12 of 55 of Pt.", "The gradients are those of the magnetic state, whose order, uneven filling of the orbitals or slight distortion can give a site a gradient or an asymmetry that the structure's symmetry forbids. Where it makes a site's atoms differ, the largest is given. An NQR line leaves out the hyperfine field of that order, which would split it."], "caution": "Some of these results are doubtful; see the notes after them.", "structure": {"cell": {"a": 2.855, "c": 26.259}, "sites": [["V", "6c", 0, 0, 0.3763], ["Pd", "6c", 0, 0, 0.1226], ["C", "3a", 0, 0, 0]], "relaxed_in": "r²SCAN", "starting_structure": "a calculated one, made by putting other elements into a structure from the Materials Project or the Crystallography Open Database and relaxing it with the learned potential PET-OMat"}, "values": {"sites": {"V": {"Vzz_1e21_V_per_m2": 0.62, "asymmetry": 0.0, "Vzz_axis": "along c", "isotope": "51V", "quadrupole_coupling_size_MHz": 0.776, "highest_NQR_line_MHz": 0.166}, "Pd": {"Vzz_1e21_V_per_m2": 9.49, "asymmetry": 0.0, "isotope": "105Pd", "quadrupole_coupling_size_MHz": 151, "highest_NQR_line_MHz": 45.4}, "C": {"Vzz_1e21_V_per_m2": 0.41, "asymmetry": 0.0}}}, "ground_state": {"method": "r²SCAN", "program": "our DFT code", "energy_above_hull_meV_per_atom": 33, "magnetic_order": "ferromagnetic", "kind_of_order_is_decided_in_this_method": false}, "notes_on_the_results": {"notes": ["By Löwdin's projections, V's d orbitals hold 3.84 electrons, and dxy + dx²−y² − (dxz + dyz)/2 − dz² is +0.11, with z along the axis of Vzz. These counts move charge from anions to cations, so they compare only between sites with like neighbours, and to about 0.03 electron. A positive imbalance makes Vzz more positive, but uneven p orbitals, which aren't counted, often outweigh it.", "At Pd and C, a coarser mesh of k-points may change the gradient by up to a quarter, or by 0.04 × 10²¹ V/m² where it is small.", "The remaining notes are on the crystal's structure and ground state.", "The magnetic order is undecided, since the lowest states are too close to rank with confidence. DFT often gives a metal weak moments that the real one lacks, so this one's may not be real."]}, "run_times": {"this_property": ["Our DFT code, r²SCAN single point with electric field gradients, 2 runs (5 atoms, spin-polarised): 25 s (3,456 k-points) and 1.9 min (8,192 k-points) on 16 vCPUs (AMD EPYC).", "Our DFT code, r²SCAN single point (5 atoms, 1,568 k-points, spin-polarised): 79 s on 4 vCPUs (AMD EPYC).", "Together these used 42 vCPU-minutes."]}}